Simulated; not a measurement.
{"material": "amorphous In₁₆Ge₁₂Te₇₂", "family": "selector and phase-change alloys", "design": {"base": "Te", "second": "In", "second_percent": 16, "third": "Ge", "third_percent": 12, "fourth": null, "fourth_percent": 0}, "nominal_atomic_percent": {"Ge": 12.0, "In": 16.0, "Te": 72.0}, "method": "One cell of this glass, which learned potentials quenched from the melt and DFT then relaxed. One cell's values scatter about the glass's. The melts were cooled under a load, which was chosen to bring six trial glasses near their measured densities. So fast a quench leaves more disorder than a real glass has, and the composition may really crystallise or unmix. VASP then calculated the cells in r²SCAN+rVV10 at one k-point, without spin. A cell counts as relaxed if no force is over 0.15 eV/Å. A learned potential proposes how the ions follow a strain or a field, and directions in which it slides are pinned. That can leave one cell's modulus a fifth too high. The moduli are Voigt's averages, an upper bound. Neighbours are counted within 0.4 Å of the sum of their covalent radii but not across four-membered rings, and their means are over the atoms. The mean bond length averages each kind of bond's median. The formation energy is from the elements' crystals and molecules, whose runs had their own cutoff and k-meshes, with no correction. The electrons' responses are plain r²SCAN's. The spectrum is of independent electrons on a finer mesh, with the empty bands raised by HSE06's shift. Tauc's line is fitted where α is 100,000 to 400,000 per cm. The index is at 1550 nm, from that spectrum alone. The index leaves out the defects' absorption, below the Tauc gap or under 0.25 eV in r²SCAN. A nearly gapless cell's index can be a fifth from the others'.", "check_against_measurements": {"summary": "Against measurements on chalcogenide films and glasses, this method's mean error, and its root-mean-square error in a change, were: density 3% low and 4% (32 cases, and 1 with no value); Young's modulus 14% low and 20% (32 cases); index 7% high and 11% (18 cases); dielectric constant κ 4% high and 24% (8 cases, and 2 with no value); Tauc gap 22% low and 29% (27 cases). Over amorphous materials of all sorts, they were 1% high and 2% for 50 bond lengths, and 1% high and 13% for 53 coordination numbers. Between like materials the Tauc gap did no better than predicting no change. There were too few cases to judge dielectric constant κ. No formation energy or thermal conductivity was compared.", "properties": {"density": {"bar": "met", "least_change_taken_as_resolved": "10%"}, "Young's modulus": {"bar": "missed, with an error in a change of 20%, against a bar of 13% and 44% for predicting no change", "least_change_taken_as_resolved": "22%"}, "refractive index": {"bar": "missed, with an error in a change of 11%, against a bar of 3.5% and 22% for predicting no change", "least_change_taken_as_resolved": "13%"}, "mean bond length": {"bar": "missed, with an error in a change of 2.7% among films, against a bar of 2% and 22% for predicting no change", "least_change_taken_as_resolved": "4%"}, "mean coordination number": {"bar": "missed, with an error in a change of 13% (15% among films), against a bar of 10% and 69% for predicting no change", "least_change_taken_as_resolved": "17%"}}, "failed": {"Tauc gap, between like materials": "an error in a change of 29%, against a bar of 9% and 24% for predicting no change"}}, "atoms_in_the_cell": {"Ge": 12, "In": 16, "Te": 72}, "density_g_per_cm3": 5.711, "youngs_modulus_gpa": 22.584, "mean_coordination": 2.96, "mean_bond_length_angstrom": 2.813, "formation_energy_ev_per_atom": -0.079, "static_dielectric_constant": 31.03, "refractive_index": 4.401, "tauc_gap_ev": 0.521, "bulk_modulus_gpa": 21.026, "shear_modulus_gpa": 8.548, "electronic_dielectric_constant": 15.352, "hse06_gap_between_levels_at_gamma_ev": 0.755, "failures": [], "structure_from_the_learned_potential": {"cubic_cell_side_angstrom": 14.99, "positions_angstrom": {"Ge": [[8.054, 3.504, 5.182], [4.005, 3.383, 6.567], [13.311, 10.037, 12.2], [2.411, 2.436, 3.431], [13.188, 4.054, 13.974], [10.28, 8.72, 8.128], [3.383, 8.169, 11.295], [1.562, 1.954, 12.477], [11.472, 5.757, 11.023], [7.264, 12.495, 9.688], [3.76, 2.152, 13.817], [5.29, 10.963, 13.049]], "In": [[2.379, 6.981, 7.668], [6.956, 1.216, 7.845], [5.773, 6.919, 14.094], [14.141, 12.463, 8.29], [12.946, 1.655, 11.227], [11.799, 6.256, 6.008], [9.629, 11.997, 13.675], [4.152, 14.823, 11.01], [5.384, 4.626, 2.283], [3.691, 13.555, 0.662], [4.192, 9.604, 5.096], [0.067, 13.589, 11.748], [3.565, 4.341, 10.505], [9.673, 6.001, 0.214], [13.288, 5.783, 2.655], [10.599, 2.896, 8.124]], "Te": [[5.258, 11.423, 1.553], [7.067, 12.987, 12.274], [12.107, 14.744, 6.157], [13.19, 5.606, 8.876], [13.807, 1.919, 2.95], [1.179, 7.534, 10.163], [1.559, 12.018, 3.631], [9.111, 0.97, 9.683], [2.035, 4.113, 8.097], [9.226, 6.333, 3.037], [12.402, 11.917, 6.189], [1.156, 10.54, 14.362], [11.581, 4.061, 1.169], [10.844, 14.54, 13.39], [5.502, 11.977, 4.276], [3.285, 8.234, 2.752], [9.003, 11.805, 2.954], [10.088, 8.331, 10.721], [7.828, 0.807, 5.268], [14.437, 5.143, 5.222], [13.405, 2.78, 8.67], [0.216, 11.02, 10.468], [11.138, 8.114, 14.146], [4.99, 7.503, 6.834], [4.644, 1.03, 3.395], [0.937, 3.008, 1.335], [10.833, 3.472, 5.372], [5.335, 13.956, 8.598], [12.583, 14.044, 10.199], [6.526, 10.132, 8.804], [9.519, 0.692, 0.571], [8.937, 6.749, 6.978], [11.283, 11.588, 1.429], [1.595, 0.668, 10.101], [14.293, 10.584, 3.41], [0.599, 6.26, 1.186], [10.821, 0.079, 3.689], [7.683, 13.595, 1.153], [8.455, 9.747, 0.005], [13.293, 6.61, 13.084], [13.732, 12.047, 14.008], [10.98, 11.002, 11.127], [11.046, 3.293, 12.414], [5.405, 0.784, 0.374], [3.371, 4.779, 4.379], [12.812, 13.994, 2.131], [3.641, 0.848, 6.123], [8.852, 10.623, 6.979], [6.104, 3.9, 8.004], [7.647, 4.865, 13.736], [12.777, 8.712, 7.39], [11.653, 7.904, 3.477], [3.654, 4.492, 0.002], [2.246, 10.433, 7.065], [5.877, 7.487, 2.063], [5.338, 2.347, 11.698], [5.305, 6.519, 10.75], [1.2, 4.463, 12.079], [2.891, 13.176, 12.962], [8.348, 8.708, 4.763], [0.571, 7.705, 5.618], [1.234, 14.053, 1.787], [14.452, 0.87, 13.565], [1.681, 13.162, 7.334], [3.194, 8.178, 13.889], [9.133, 4.943, 9.419], [7.887, 3.498, 2.456], [14.49, 8.913, 0.996], [7.17, 9.014, 12.669], [4.17, 10.581, 10.584], [9.376, 13.398, 8.421], [0.719, 1.318, 5.055]]}}, "structure_relaxed_by_dft": {"cubic_cell_side_angstrom": 15.124, "positions_angstrom": {"Ge": [[8.116, 3.494, 5.132], [4.262, 3.395, 6.586], [13.272, 10.209, 12.273], [2.504, 2.427, 3.404], [13.284, 4.198, 14.06], [10.559, 9.004, 8.146], [3.423, 8.252, 11.345], [1.458, 2.029, 12.683], [11.555, 5.966, 11.169], [7.346, 12.693, 9.818], [3.691, 2.183, 13.972], [5.331, 10.941, 13.177]], "In": [[2.437, 6.952, 7.664], [7.116, 1.277, 8.033], [5.763, 6.875, 14.087], [14.315, 12.621, 8.276], [12.93, 1.656, 11.429], [11.988, 6.243, 6.27], [9.573, 12.16, 14.08], [4.127, 14.933, 11.159], [5.6, 4.534, 2.222], [3.629, 13.566, 0.573], [4.189, 9.649, 5.08], [0.023, 13.715, 11.861], [3.478, 4.344, 10.616], [9.725, 6.021, 0.294], [13.44, 5.691, 2.726], [10.666, 2.92, 8.223]], "Te": [[5.325, 11.471, 1.429], [7.069, 13.053, 12.428], [12.132, 14.943, 6.106], [13.362, 5.573, 9.05], [13.996, 1.9, 3.01], [1.247, 7.579, 10.169], [1.641, 11.893, 3.565], [9.24, 1.019, 9.922], [2.188, 4.077, 8.07], [9.341, 6.594, 3.161], [12.508, 12.153, 6.177], [0.944, 10.493, 14.446], [11.678, 4.087, 1.164], [10.928, 14.614, 13.54], [5.526, 11.982, 4.19], [3.413, 8.132, 2.759], [9.052, 11.729, 2.932], [10.241, 8.679, 10.714], [7.87, 0.811, 5.414], [14.603, 5.129, 5.305], [13.503, 2.81, 8.864], [0.125, 11.136, 10.513], [11.044, 8.224, 14.281], [5.044, 7.636, 6.918], [4.687, 0.913, 3.387], [0.901, 3.039, 1.402], [10.931, 3.516, 5.474], [5.387, 14.144, 8.748], [12.792, 14.232, 10.216], [6.705, 10.338, 8.839], [9.482, 0.779, 0.453], [9.147, 6.952, 7.145], [11.399, 11.686, 1.412], [1.57, 0.759, 10.335], [14.402, 10.631, 3.476], [0.532, 6.437, 1.206], [10.798, 0.101, 3.629], [7.8, 13.704, 1.158], [8.417, 9.75, 0.078], [13.329, 6.775, 13.225], [13.764, 12.181, 14.119], [10.906, 11.301, 11.417], [11.112, 3.5, 12.472], [5.3, 0.741, 0.332], [3.549, 4.746, 4.375], [12.87, 14.223, 2.128], [3.741, 0.851, 6.109], [9.014, 10.896, 7.063], [6.347, 4.014, 8.059], [7.738, 4.871, 13.868], [13.034, 8.84, 7.342], [11.809, 7.832, 3.601], [3.727, 4.525, 0.032], [2.441, 10.53, 7.243], [5.981, 7.412, 1.98], [5.277, 2.368, 11.837], [5.299, 6.478, 10.928], [1.107, 4.53, 12.167], [2.819, 13.208, 13.002], [8.596, 8.994, 4.811], [0.633, 7.658, 5.593], [1.245, 14.055, 1.871], [14.495, 0.88, 13.734], [1.766, 13.224, 7.342], [3.22, 8.33, 13.94], [9.202, 5.037, 9.456], [8.069, 3.292, 2.404], [14.407, 8.968, 1.007], [7.261, 9.042, 12.785], [4.291, 10.668, 10.654], [9.428, 13.618, 8.504], [0.897, 1.306, 5.104]]}}, "run_times": ["melt and quench on a learned NEP in LAMMPS, and an anneal on PET-MAD-S 1.6, 6 runs (100 atoms): 960 to 1,313 s each on 4 vCPUs (AMD EPYC).", "r²SCAN+rVV10 relaxation in VASP, 6 runs (100 atoms): 954 to 2,750 s each on 16 vCPUs (AMD EPYC).", "r²SCAN response to a field in VASP, 3 runs (100 atoms): 1,916 to 4,099 s each on 16 vCPUs (AMD EPYC, Intel Xeon).", "r²SCAN+rVV10 force constants in VASP, 3 runs (100 atoms): 589 to 774 s each on 16 vCPUs (AMD EPYC).", "r²SCAN+rVV10 elastic constants in VASP, 6 runs (100 atoms): 1,009 to 2,078 s each on 16 vCPUs (AMD EPYC).", "HSE06 levels in VASP, 4 runs (100 atoms): 193 to 255 s each on 16 vCPUs (AMD EPYC).", "r²SCAN optical spectrum in VASP, 4 runs (100 atoms): 494 to 1,136 s each on 16 vCPUs (AMD EPYC, Intel Xeon).", "r²SCAN response to a field in VASP, with no result: 8,028 s on 16 vCPUs (AMD EPYC)."]}